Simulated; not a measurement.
{"formula": "Ca3Zn2As4", "space_group": "C2/m", "property": "band gap", "method": {"name": "HSE06, without phonons or spin–orbit coupling", "program": "dft", "known_error": "In our tests HSE06 closed several narrow gaps, of up to 0.3 eV, and an optical one of 0.75 eV. A zero can also be false where the real crystal has a lower symmetry."}, "values": {"band_gap_eV": 0.0}, "structure": {"cell": {"a": 15.429, "b": 4.173, "c": 6.743, "beta": 112.95}, "sites": [["Ca", "2a", 0, 0, 0], ["Ca", "4i", 0.1412, 0, 0.5755], ["Zn", "4i", 0.3276, 0, 0.0267], ["As", "4i", 0.2076, 0, 0.2051], ["As", "4i", 0.4956, 0, 0.3126]], "relaxed_in": "r²SCAN", "starting_structure": "a calculated one from the Alexandria database"}, "ground_state": {"method": "r²SCAN", "program": "dft", "energy_above_hull_meV_per_atom": 20, "band_gap_eV": 0.0, "magnetic_order": "none"}, "notes_on_the_results": {"notes": ["The valence and conduction bands overlap, by at least 0.07 eV."]}, "run_times": {"this_property": ["HSE06 single point with band energies (9 atoms, 80 k-points, bands at 9 k-points): 25 s on 16 vCPUs (AMD EPYC)."]}}